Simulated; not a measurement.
{"material": "amorphous La₀.₈Nb₀.₂O₁.₇ on GaN", "family": "amorphous insulators on GaN and silicon carbide", "design": {"channel": "GaN", "host": "La", "guest": "Nb", "share": 0.2, "nitrogen": 0}, "what": "one cell of amorphous La₀.₈Nb₀.₂O₁.₇", "formula": "La27Nb7O58", "method": "Quenched from the melt with the learned potential PET-MAD, which also gave the vibrations, and relaxed with its cell in r²SCAN (our DFT code). The gap with vibrations is from one snapshot, so its difference from the gap at rest is noisy. A gap is at Γ. It passes over one filled level for every 20 anions, and up to as many empty ones that are spread over fewer than ten atoms. The optical permittivity is from r²SCAN in VASP.", "check_against_measurements": {"summary": "Barriers for holes were compared with 18 photoemission values from three groups, mostly of simple oxides on GaN. A change of insulator within one group's values was 0.63 eV off, against 1.03 eV for predicting no change, but among the metal oxides alone it was hardly better than predicting no change. Barriers for electrons failed the same check (1.6 eV off, no better than no change), and oxynitrides, the interface's own dipole and the other properties are unchecked.", "properties": {"barrier for holes": {"bar": "missed, with an error in a change of 0.63 eV, where 0.5 was allowed and predicting no change gives 1.03", "least_change_taken_as_resolved": "0.65 eV"}}, "failed": {"barrier for electrons": "an error in a change of 1.63 eV, against a bar of 0.50 and 1.60 for predicting no change"}}, "known_limit": "Against 12 measured cases on GaN and SiC, ten of this method's conduction edges were within about 0.8 eV, as often high as low. MgO's was about 3 eV too low, and that of an oxide of Al and Ti 1.5 eV too high. So a change in the barrier for electrons between insulators was no better than predicting none.", "caveats": ["By our own rule, a cell is partly crystallised if its cations' strongest Bragg peak is over half a perfect crystal's. Glassy ones have 0.15 to 0.4 of it, and some lie between.", "The hybrid's gaps of these glasses can miss those of real films by about 2 eV either way. Silica's is 9.9 eV against a measured 8.9 (Afanas'ev and Stesmans, 2000), and MgO's barriers on GaN are 2.3 eV for holes and 0.1 for electrons, against a measured 1.2 and 2.8 (Supardan and colleagues, 2019)."], "quench_ps": 14.7, "partly_crystallised": true, "density_g_cm3": 5.81, "optical_permittivity_zz": 4.292, "gap_ev": {"r2scan": 3.776, "hse06": 4.822, "dielectric_dependent_pbe0": 5.433, "dielectric_dependent_pbe0_with_vibrations": 5.14}, "cations": {"La": {"anions_around": 6.741, "median_bond_angstrom": 2.489}, "Nb": {"anions_around": 5.714, "median_bond_angstrom": 1.981}}, "largest_force_left_ev_angstrom": 0.049, "structure_from_learned_potential": {"lattice_angstrom": [[11.506, 0.0, 0.0], [0.0, 11.506, 0.0], [0.0, 0.0, 11.506]], "sites_fractional": [["O", 0.1763, 0.324, 0.4886], ["O", 0.4215, 0.7969, 0.0197], ["O", 0.1524, 0.2768, 0.2607], ["La", 0.5398, 0.8552, 0.8484], ["O", 0.9134, 0.3282, 0.4825], ["La", 0.0328, 0.1504, 0.1317], ["La", 0.4863, 0.4862, 0.3794], ["La", 0.3486, 0.9721, 0.102], ["O", 0.5541, 0.972, 0.5238], ["O", 0.6342, 0.2546, 0.8332], ["O", 0.8832, 0.5308, 0.2658], ["O", 0.4019, 0.5214, 0.7545], ["O", 0.9456, 0.0396, 0.5812], ["La", 0.5491, 0.6249, 0.6417], ["La", 0.7504, 0.3918, 0.6236], ["O", 0.3714, 0.1023, 0.268], ["O", 0.1707, 0.3211, 0.7506], ["O", 0.5642, 0.6938, 0.4331], ["O", 0.1857, 0.0553, 0.0513], ["La", 0.7972, 0.1311, 0.8568], ["La", 0.7992, 0.1962, 0.3778], ["O", 0.6845, 0.6375, 0.1521], ["O", 0.3591, 0.4791, 0.9862], ["O", 0.7856, 0.5773, 0.5413], ["O", 0.1243, 0.2949, 0.0052], ["O", 0.0781, 0.6136, 0.5007], ["O", 0.6149, 0.086, 0.0183], ["Nb", 0.2089, 0.7181, 0.3166], ["O", 0.4132, 0.2253, 0.7708], ["O", 0.2929, 0.8058, 0.216], ["La", 0.2204, 0.1608, 0.87], ["O", 0.926, 0.4417, 0.719], ["O", 0.8753, 0.0343, 0.0134], ["O", 0.9195, 0.8247, 0.0971], ["O", 0.2728, 0.8, 0.4447], ["La", 0.9504, 0.639, 0.6576], ["Nb", 0.7842, 0.4228, 0.1658], ["O", 0.6661, 0.7759, 0.7087], ["O", 0.4354, 0.6069, 0.2083], ["O", 0.9871, 0.1477, 0.798], ["La", 0.3241, 0.3823, 0.6266], ["Nb", 0.5145, 0.1419, 0.8924], ["O", 0.063, 0.7745, 0.2925], ["O", 0.0556, 0.9092, 0.876], ["La", 0.7576, 0.6708, 0.3709], ["La", 0.531, 0.161, 0.6024], ["Nb", 0.0306, 0.9721, 0.7225], ["O", 0.7312, 0.8371, 0.9606], ["O", 0.7273, 0.1755, 0.5735], ["Nb", 0.9002, 0.8633, 0.9381], ["La", 0.055, 0.4405, 0.8753], ["La", 0.7449, 0.614, 0.9288], ["O", 0.8794, 0.4951, 0.0344], ["La", 0.7381, 0.9336, 0.6037], ["La", 0.2523, 0.4118, 0.1285], ["La", 0.7441, 0.9631, 0.158], ["O", 0.6784, 0.3817, 0.297], ["O", 0.9214, 0.7077, 0.8812], ["La", 0.5178, 0.421, 0.8893], ["O", 0.6597, 0.3945, 0.0621], ["La", 0.041, 0.2337, 0.6159], ["La", 0.0502, 0.4464, 0.3914], ["O", 0.1654, 0.0834, 0.404], ["Nb", 0.5293, 0.698, 0.1194], ["La", 0.2415, 0.6953, 0.6181], ["La", 0.0125, 0.9355, 0.4194], ["La", 0.5393, 0.2345, 0.1844], ["O", 0.3492, 0.5565, 0.5075], ["O", 0.4304, 0.2352, 0.0064], ["O", 0.6058, 0.0385, 0.774], ["La", 0.3046, 0.6437, 0.9023], ["O", 0.1411, 0.5687, 0.0171], ["O", 0.1659, 0.0546, 0.6937], ["La", 0.998, 0.6406, 0.1249], ["O", 0.8665, 0.2866, 0.1813], ["O", 0.4027, 0.7566, 0.7358], ["O", 0.5472, 0.635, 0.9602], ["O", 0.5488, 0.4, 0.5606], ["La", 0.4682, 0.8703, 0.3882], ["O", 0.4, 0.0193, 0.9004], ["O", 0.8566, 0.9462, 0.7822], ["O", 0.8234, 0.8464, 0.436], ["O", 0.3876, 0.3422, 0.275], ["O", 0.654, 0.0993, 0.2748], ["O", 0.0516, 0.8344, 0.6321], ["O", 0.5634, 0.8436, 0.2037], ["Nb", 0.2681, 0.1996, 0.3638], ["O", 0.1757, 0.5652, 0.2615], ["O", 0.9123, 0.0519, 0.2827], ["O", 0.6679, 0.5139, 0.7738], ["O", 0.139, 0.5996, 0.762], ["O", 0.3745, 0.2177, 0.49]]}, "structure_after_r2scan": {"lattice_angstrom": [[11.51, -0.144, 0.43], [-0.144, 11.536, -0.483], [0.43, -0.483, 11.507]], "sites_fractional": [["O", 0.1695, 0.3432, 0.4883], ["O", 0.3907, 0.7723, 0.0594], ["O", 0.1477, 0.3022, 0.26], ["La", 0.5483, 0.8649, 0.8777], ["O", 0.9143, 0.3002, 0.4797], ["La", 0.0156, 0.1763, 0.1464], ["La", 0.4995, 0.4682, 0.3929], ["La", 0.2939, 0.9531, 0.1349], ["O", 0.5384, 0.9593, 0.5223], ["O", 0.6108, 0.2558, 0.8091], ["O", 0.8597, 0.5753, 0.2293], ["O", 0.4278, 0.4858, 0.7902], ["O", 0.9496, 0.9961, 0.5649], ["La", 0.5696, 0.6142, 0.6701], ["La", 0.7775, 0.3545, 0.6547], ["O", 0.3537, 0.1191, 0.2536], ["O", 0.1634, 0.2916, 0.754], ["O", 0.6036, 0.6612, 0.4621], ["O", 0.1584, 0.0507, 0.0737], ["La", 0.7685, 0.1374, 0.8857], ["La", 0.7577, 0.2391, 0.3723], ["O", 0.6496, 0.5603, 0.0945], ["O", 0.4063, 0.5312, 0.0479], ["O", 0.8781, 0.5578, 0.5209], ["O", 0.1204, 0.2799, 0.0016], ["O", 0.1387, 0.6121, 0.486], ["O", 0.5859, 0.0902, 0.0021], ["Nb", 0.1631, 0.7073, 0.3519], ["O", 0.3888, 0.1722, 0.7527], ["O", 0.1585, 0.8237, 0.2349], ["La", 0.2054, 0.1242, 0.8738], ["O", 0.9732, 0.4352, 0.694], ["O", 0.8802, 0.0569, 0.0247], ["O", 0.9387, 0.8534, 0.111], ["O", 0.2966, 0.7823, 0.4175], ["La", 0.9952, 0.6208, 0.6688], ["Nb", 0.7777, 0.4358, 0.1414], ["O", 0.6722, 0.7831, 0.7167], ["O", 0.4523, 0.6283, 0.2639], ["O", 0.8988, 0.2336, 0.773], ["La", 0.2978, 0.4024, 0.6511], ["Nb", 0.4885, 0.1412, 0.8724], ["O", 0.0062, 0.7547, 0.3916], ["O", 0.0634, 0.9517, 0.8697], ["La", 0.8019, 0.6759, 0.4003], ["La", 0.5156, 0.1566, 0.5766], ["Nb", 0.0222, 0.9488, 0.701], ["O", 0.753, 0.8594, 0.9717], ["O", 0.7157, 0.1483, 0.5609], ["Nb", 0.9206, 0.8955, 0.956], ["La", 0.0284, 0.3973, 0.8772], ["La", 0.7612, 0.6476, 0.9252], ["O", 0.8809, 0.5079, 0.0093], ["La", 0.7266, 0.95, 0.5998], ["La", 0.2526, 0.4088, 0.115], ["La", 0.7413, 0.9563, 0.1898], ["O", 0.6545, 0.3853, 0.2568], ["O", 0.9516, 0.7335, 0.8934], ["La", 0.5559, 0.4285, 0.9216], ["O", 0.7223, 0.3238, 0.0269], ["La", 0.0447, 0.2156, 0.5983], ["La", 0.0287, 0.4414, 0.3947], ["O", 0.1489, 0.114, 0.3956], ["Nb", 0.5053, 0.6671, 0.1149], ["La", 0.2832, 0.7216, 0.6142], ["La", 0.9985, 0.9543, 0.3603], ["La", 0.524, 0.2192, 0.166], ["O", 0.3954, 0.5585, 0.5558], ["O", 0.4257, 0.2663, 0.9881], ["O", 0.596, 0.0323, 0.7707], ["La", 0.3169, 0.6302, 0.9002], ["O", 0.1474, 0.5394, 0.9965], ["O", 0.1393, 0.0599, 0.6857], ["La", 0.0122, 0.6546, 0.1067], ["O", 0.885, 0.3429, 0.2107], ["O", 0.415, 0.7488, 0.759], ["O", 0.5602, 0.6678, 0.9335], ["O", 0.6186, 0.3681, 0.5201], ["La", 0.5115, 0.8104, 0.3862], ["O", 0.3796, 0.0166, 0.9225], ["O", 0.8675, 0.9535, 0.7843], ["O", 0.7759, 0.8751, 0.3824], ["O", 0.3736, 0.3514, 0.2663], ["O", 0.6323, 0.1093, 0.2726], ["O", 0.0881, 0.8092, 0.649], ["O", 0.5849, 0.8061, 0.1862], ["Nb", 0.2624, 0.2335, 0.3592], ["O", 0.1456, 0.5732, 0.2459], ["O", 0.8857, 0.0825, 0.2819], ["O", 0.7045, 0.5121, 0.7783], ["O", 0.1932, 0.5834, 0.7332], ["O", 0.3768, 0.259, 0.4767]]}, "run_times": ["r²SCAN and HSE06 on the channel's crystal in our DFT code (4 atoms): 11 s on 16 vCPUs (Intel Xeon).", "melt, quench and vibrations of the glass with PET-MAD, 6 runs (92 atoms): 1,123 to 1,785 s each on 4 vCPUs (AMD EPYC, Intel Xeon).", "r²SCAN relaxation of the glass in our DFT code, 6 runs (92 atoms): 192 to 1,268 s each on 16 vCPUs (AMD EPYC, Intel Xeon).", "levels of the glass in our DFT code, once with HSE06 and twice with dielectric-dependent PBE0, 6 runs (92 atoms): 231 to 415 s each on 16 vCPUs (AMD EPYC, Intel Xeon).", "melt and quench of the insulator on the channel with PET-MAD, 10 runs (274 atoms): 575 to 4,287 s each on 16 vCPUs (AMD EPYC, Intel Xeon).", "r²SCAN relaxation of the stack in our DFT code, 10 runs (364 atoms): 432 to 1,181 s each on 16 vCPUs (AMD EPYC, Intel Xeon)."]}